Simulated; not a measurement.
{"formula": "La5Ru2Ge", "space_group": "I4/mcm", "property": "relaxed structure and formation energy", "method": {"name": "r²SCAN", "program": "dft", "known_error": "On alloys and other crystals with few anions or none in our tests, it missed measured formation enthalpies by 0.05 eV per atom and volumes by 1.5% on average. Its competing phases and elements may have used any of our builds. Put on one zero, their energies agreed within 0.13 meV per atom in nine of ten, but about one magnetic run in fifty ended in another state."}, "notes": ["A learned potential took the relaxation's first steps, and DFT finished it. No distortion of lower symmetry was looked for, except any that an order of spins or orbitals brings, so the crystal may be unstable against one.", "The hull is built from a list of measured and predicted phases of these elements, in the same method. Most of those were relaxed by a learned potential and then loosely by DFT, which in a few left the potential's cell as it was.", "In our tests the cohesive energies of 22 transition metals missed by 0.4 eV per atom on average, and a compound carries its elements' errors in proportion.", "The states at the Fermi level are averaged over about 0.1 eV.", "A label such as La1 counts that element's sites, in the structure's order.", "The formation energy is relative to double hcp La, hcp Ru and diamond Ge.", "Our list of phases has no other structure of this formula, so none was compared."], "structure": {"cell": {"a": 7.936, "c": 13.715}, "sites": [["La", "4c", 0, 0, 0], ["La", "16l", 0.1648, 0.6648, 0.1375], ["Ru", "8h", 0.3576, 0.8576, 0], ["Ge", "4a", 0, 0, 0.25]], "relaxed_in": "r²SCAN", "before_relaxation": {"source": "a calculated one from the Alexandria database", "space_group": "I4/mcm", "cell": {"a": 7.953, "c": 13.735}, "sites": [["La", "4c", 0, 0, 0], ["La", "16l", 0.1647, 0.6647, 0.1379], ["Ru", "8h", 0.3605, 0.8605, 0], ["Ge", "4a", 0, 0, 0.25]]}}, "values": {"formation_energy_eV_per_atom": -0.474, "energy_above_hull_meV_per_atom": 40, "cohesive_energy_eV_per_atom": 4.99, "band_gap_eV": 0.0, "states_at_fermi_level_per_eV_per_atom": 0.93, "unenhanced_sommerfeld_coefficient_mJ_per_K2_per_mol_of_atoms": 2.19, "density_g_per_cm3": 7.45, "volume_Å3_per_atom": 26.99, "magnetic_order": "none", "dimensions_of_bonding": 3, "is_polar": false, "nearest_neighbours_Å": {"La–Ru": 2.87, "La–Ge": 3.34}, "neighbours": {"La1": "4 Ru at 3.05 Å, 2 Ge at 3.43 Å and 8 La at 3.51 Å", "La2": "3 Ru (1 at 2.87 and 2 at 3.09 Å), 2 Ge at 3.34 Å and 5 La at 3.51 to 3.77 Å", "Ru": "8 La (2 at 2.87, 2 at 3.05 and 4 at 3.09 Å) and 1 Ru at 3.20 Å", "Ge": "10 La (8 at 3.34 and 2 at 3.43 Å)"}, "lowest_mixture_of_other_formulas": [{"formula": "La2Ru", "space_group": "Pnma", "share_of_atoms": 0.516, "formation_energy_eV_per_atom": -0.319, "structure_is_from": "OQMD"}, {"formula": "La5RuGe2", "space_group": "Pnma", "share_of_atoms": 0.375, "formation_energy_eV_per_atom": -0.726, "structure_is_by_analogy": true}, {"formula": "La3Ru2Ge2", "space_group": "Pbcm", "share_of_atoms": 0.109, "formation_energy_eV_per_atom": -0.709, "structure_is_by_analogy": true}], "energy_above_that_mixture_meV_per_atom": 40}, "notes_on_the_results": {"notes": ["The relaxed crystal is itself among the listed phases, one from Alexandria.", "No lower state came from starting with parallel or opposed spins."]}, "run_times": {"relaxation_and_ground_state": ["The learned potential PET-MAD, first guess at the structure, which DFT may not use (16 atoms): 13 s on 4 vCPUs (AMD EPYC).", "r²SCAN single point, 11 runs (16 atoms): from 16 s (75 k-points, light settings) to 89 s (75 k-points, spin-polarised, light settings) on 4 vCPUs, summing to 9.3 min.", "r²SCAN single point, 6 runs (16 atoms, 75 k-points, spin-polarised, light settings): 12 to 27 s each on 16 vCPUs (AMD EPYC), summing to 1.9 min.", "r²SCAN relaxation (16 atoms, 5×5×5 k-mesh, 4 steps): 28 s on 16 vCPUs (Intel Xeon).", "r²SCAN single point with band energies (16 atoms, 5×5×5 k-mesh, bands at 70 k-points): 20 s on 16 vCPUs (AMD EPYC).", "Together these used 82 vCPU-minutes."]}}